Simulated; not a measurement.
{"formula": "SrCaNiSi", "space_group": "R3m", "property": "band gap", "method": {"name": "HSE06, without phonons or spin–orbit coupling", "program": "dft", "known_error": "In our tests HSE06 closed several narrow gaps, of up to 0.3 eV, and an optical one of 0.75 eV. A zero can also be false where the real crystal has a lower symmetry."}, "values": {"band_gap_eV": 0.0}, "structure": {"cell": {"a": 4.049, "c": 23.61}, "sites": [["Sr", "3a", 0, 0, 0], ["Ca", "3a", 0, 0, 0.1703], ["Ni", "3a", 0, 0, 0.757], ["Si", "3a", 0, 0, 0.4236]], "relaxed_in": "r²SCAN+rVV10", "starting_structure": "a calculated one from the Alexandria database"}, "ground_state": {"method": "r²SCAN+rVV10", "program": "dft", "energy_above_hull_meV_per_atom": 71, "band_gap_eV": 0.0, "magnetic_order": "none"}, "run_times": {"this_property": ["HSE06 single point with band energies (4 atoms, 196 k-points, bands at 8 k-points): 23 s on 16 vCPUs (AMD EPYC)."]}}